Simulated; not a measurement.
{"material": "ZrO2 with Mg on 3.12% of the cation sites and compensating vacancies on 1.56% of the O sites, as a (111) film at +3% biaxial strain", "wanted": "its permittivity, stiffness and piezoelectric constants", "series": ["Fluorite oxides with 1 Mg on cation sites and 1 anion vacancy, in a cell of 32 formula units, as a (111) film at +3% strain: the host changes", "ZrO2 with 1 X on cation sites and 1 anion vacancy, in a cell of 32 formula units, as a (111) film at +3% strain: the element X changes", "ZrO2 with 1 Mg on cation sites and 1 anion vacancy, in a cell of 32 formula units, as a (111) film: the strain changes"], "method": "Plane-wave PAW DFT in our DFT code, at 0 K, in a neutral periodic cell of 32 formula units, Zr31MgO63, with a smooth cutoff centred at 570 eV (510 in HSE06). Structures were searched with the learned potential PET-MAD, and relaxed on the forces of r²SCAN+rVV10. The cations are in one fixed quasi-random arrangement. Vacancies and guest anions are on the lowest sites that a search of each stress-free phase found. The search for the tetragonal phase leans against forms in which Hf and Zr lose their eighth bond, so such a form can lie lower. The film is a bulk cell with no surfaces, whose plane is held at this strain from the same composition's stress-free polar phase (positive is tensile). It can stretch and shear out of that plane. The other phases are clamped to that plane, each in the lowest of the orientations that fit it best. One that wasn't found may last in an orientation that fits less well. Values in r²SCAN, PBEsol and LDA are each relaxed again in that functional, on its own lattice. Gaps are between the last filled and the first empty level on four k-points that include Γ, after a search for lower electronic states, and HSE06's are on the r²SCAN+rVV10 structures. Optical permittivities and Born charges are by perturbation theory, on k-points that our DFT code refines. The ions' harmonic response, the stiffness and the Berry phases are by finite differences on the k-point (¼, ¼, ¼).", "definitions": "Permittivities are relative and at fixed strain, stiffnesses are at fixed field, and piezoelectric constants are the proper ones. All are those of one domain, with no part from moving walls, hopping defects or a change of phase. Axes 1, 2 and 3 are x, y and z, which lie along or near each cell's a, b and c. In the polar phase a is the long axis, and c points along the polarisation as counted from the fluorite structure. The tetragonal phase has a cell like the fluorite's, and its fourfold axis is that of its largest shift, which is usually a. d33f is along the normal of the film, with the plane across it clamped. A mean is a third of the trace. Stiffnesses are the slopes of the stress in the strained state, and C13 is that of σ3. The effective polar frequency is that at which one vibration with all the Born charges' strength would give the ions' part of the permittivity. The shifts are means along axis 3, for a field or a strain along it, and linearity is tested only there. Coordinations are Hoppe's effective ones.", "known_errors": ["Mean errors of r²SCAN+rVV10 against measurements at room temperature, with marks that were set beforehand: monoclinic and polar fluorites' static permittivity, 17% on 4 values (mark 25%); bulk yttria-stabilised zirconia's static permittivity, 21% on 4 values (mark 20%) and 44% on 1 change with doping, which misses; doped tetragonal and cubic films' static permittivity, 41% on 6 values (mark 25%), which misses; yttria-stabilised zirconia's optical permittivity, 9% on 1 value (mark 10%).", "For HfO2 and its alloys alone, the sizes were off by these amounts: static permittivity −31 to +145% (8 values).", "For ZrO2 and its alloys alone, the sizes were off by these amounts: static permittivity −11 to +27% (6 values); optical permittivity +9% (1 value).", "Laboratories differ by up to about half on these permittivities. Stiffnesses, piezoelectric constants, strained films and uncompensated vacancies weren't checked against measurements.", "Against denser k-meshes, in one or two doped cells, the semilocal permittivities, stiffnesses and e33 moved by 0.2% at most, and the shears' e by under 2%, but the one k-point splits tetragonal HfO2's two equal principal values by up to 6%.", "In 16 polar cells VASP, along our DFT code's patterns of shifts, differed on average by 2.9% in the ions' part of ε33, 3.7% in e33 and 0.6% in C33.", "In 3 doped hafnias, the standard deviation between two or three quasi-random arrangements was 0 to 2% in the monoclinic phase's mean static permittivity, 1 to 5% in the polar one's, 18 to 39% in the tetragonal one's and 7 to 43% in e33.", "In 5 doped zirconias, the standard deviation between two or three quasi-random arrangements was 0 to 1% in the monoclinic phase's mean static permittivity, 1 to 10% in the polar one's, 2 to 7% in the tetragonal one's and 3 to 32% in e33."], "doubts": ["Some of these results are doubtful; see the notes after them."], "phases": {"polar orthorhombic (Pca2₁)": {"mean_static_permittivity": {"r²SCAN+rVV10": 33.7, "r²SCAN": 33.1, "PBEsol": 34.5, "LDA": 33.6}, "static_permittivity_normal_to_the_film": {"r²SCAN+rVV10": 36.3, "r²SCAN": 33.0, "PBEsol": 36.9, "LDA": 36.2}, "static_permittivity_11_22_33": {"r²SCAN+rVV10": [22.1, 37.0, 41.9], "r²SCAN": [22.1, 36.2, 41.0], "PBEsol": [22.7, 38.3, 42.5], "LDA": [22.1, 35.0, 43.8]}, "mean_optical_permittivity": {"r²SCAN+rVV10": 4.96, "r²SCAN": 4.92, "PBEsol": 5.4, "LDA": 5.39}, "e33_C_per_m2": {"r²SCAN+rVV10": -1.26, "r²SCAN": -1.52, "PBEsol": -1.13, "LDA": -0.96}, "e31_C_per_m2": {"r²SCAN+rVV10": -2.24, "r²SCAN": -3.49, "PBEsol": -1.51, "LDA": -0.35}, "e32_C_per_m2": {"r²SCAN+rVV10": -2.5, "r²SCAN": -2.61, "PBEsol": -2.1, "LDA": -1.77}, "e15_C_per_m2": {"r²SCAN+rVV10": -0.24, "r²SCAN": -0.34, "PBEsol": -0.15, "LDA": -0.03}, "e24_C_per_m2": {"r²SCAN+rVV10": 1.12, "r²SCAN": 0.94, "PBEsol": 1.02, "LDA": 1.15}, "d33f_pm_per_V": {"r²SCAN+rVV10": 18.24, "r²SCAN": 9.14, "PBEsol": 7.52, "LDA": 7.52}, "C11_C22_C33_GPa": {"r²SCAN+rVV10": [217, 353, 367], "r²SCAN": [159, 337, 348], "PBEsol": [249, 351, 369], "LDA": [295, 381, 397]}, "C23_C13_C12_GPa": {"r²SCAN+rVV10": [107, 54, 75], "r²SCAN": [95, 25, 44], "PBEsol": [107, 76, 87], "LDA": [121, 97, 109]}, "C44_C55_C66_GPa": {"r²SCAN+rVV10": [62, 10, 62], "r²SCAN": [59, 12, 63], "PBEsol": [57, 31, 36], "LDA": [58, 43, 44]}, "gap_eV": {"r²SCAN+rVV10": 4.08, "r²SCAN": 4.12, "PBEsol": 3.75, "LDA": 3.75, "HSE06": 5.21}, "lattice_constants_A": {"r²SCAN+rVV10": [5.326, 5.125, 5.131], "r²SCAN": [5.354, 5.135, 5.145], "PBEsol": [5.281, 5.123, 5.116], "LDA": [5.228, 5.088, 5.079]}, "what_explains_them_in_r²SCAN+rVV10": {"angles_deg": [92.3, 92.3, 92.0], "volume_per_cation_site_A3": 34.93, "density_g_per_cm3": 5.734, "by_element": {"Mg": {"coordination": 5.1, "bond_A": 2.115, "bader_charge_e": 1.77, "mean_born_charge_e": 2.29, "shift_against_O_pm_per_MV_per_cm": 1.93, "shift_against_O_pm_per_percent_of_strain": -2.5}, "Zr": {"coordination": 6.4, "bond_A": 2.149, "bader_charge_e": 2.69, "mean_born_charge_e": 5.34, "shift_against_O_pm_per_MV_per_cm": 1.82, "shift_against_O_pm_per_percent_of_strain": -0.94}, "O": {"coordination": 3.3, "bond_A": 2.15, "bader_charge_e": -1.35, "mean_born_charge_e": -2.66}}, "mean_stress_in_the_plane_GPa": 7.8, "anions'_mean_polar_shift_A": 0.217, "vacancies'_and_guest_anions'_sites": [{"what": "anion vacancy", "bonded_sites": ["Mg", "Zr", "Zr"], "nearest_dopant_A": 2.0}], "effective_polar_frequency_per_cm": 249, "ions'_part_of_the_permittivity_33": {"linear": 36.9, "between fields of ±1 MV/cm": 40.1}, "with_the_ions_clamped": {"e33_C_per_m2": 0.56, "C33_GPa": 409}, "ions'_part_of_e33_C_per_m2": {"linear": -1.82, "between strains of ±0.5%": -1.82}}}, "tetragonal (P4₂/nmc)": {"orientation": "It has its fourfold axis at about 55° to the film's normal.", "mean_static_permittivity": {"r²SCAN+rVV10": 32.9, "PBEsol": 34.7, "LDA": 30.5}, "static_permittivity_normal_to_the_film": {"r²SCAN+rVV10": 25.3, "PBEsol": 26.5, "LDA": 24.1}, "static_permittivity's_principal_values": {"r²SCAN+rVV10": [20.0, 30.2, 48.4], "PBEsol": [21.4, 30.6, 52.1], "LDA": [21.1, 29.2, 41.2]}, "mean_optical_permittivity": {"r²SCAN+rVV10": 4.94, "PBEsol": 5.39, "LDA": 5.38}, "gap_eV": {"r²SCAN+rVV10": 4.24, "PBEsol": 3.75, "LDA": 3.75, "HSE06": 5.37}, "lattice_constants_A": {"r²SCAN+rVV10": [5.254, 5.121, 5.143], "PBEsol": [5.234, 5.11, 5.132], "LDA": [5.185, 5.074, 5.094]}, "share_of_Hf_and_Zr_with_eight_bonds_of_those_that_vacancies_allow": {"r²SCAN+rVV10": 0.22, "PBEsol": 0.22, "LDA": 0.22}, "no_value": {"r²SCAN": "It distorted past our own limits for counting it as that phase. It ended 0.30 Å rms from the pure tetragonal phase, with 0 atoms over 0.7 Å from its sites, and 37% of the way to the monoclinic phase."}, "what_explains_them_in_r²SCAN+rVV10": {"angles_deg": [92.2, 93.0, 92.9], "volume_per_cation_site_A3": 34.48, "density_g_per_cm3": 5.81, "by_element": {"Mg": {"coordination": 4.7, "bond_A": 2.035, "bader_charge_e": 1.76, "mean_born_charge_e": 2.23, "shift_against_O_pm_per_MV_per_cm": 3.48}, "Zr": {"coordination": 6.4, "bond_A": 2.145, "bader_charge_e": 2.69, "mean_born_charge_e": 5.33, "shift_against_O_pm_per_MV_per_cm": 1.87}, "O": {"coordination": 3.3, "bond_A": 2.143, "bader_charge_e": -1.35, "mean_born_charge_e": -2.66}}, "mean_stress_in_the_plane_GPa": 4.1, "anions'_mean_tetragonal_shift_along_a_b_c_A": [0.31, 0.02, 0.02], "vacancies'_and_guest_anions'_sites": [{"what": "anion vacancy", "bonded_sites": ["Mg", "Zr", "Zr", "Zr"], "nearest_dopant_A": 2.1}], "effective_polar_frequency_per_cm": 252, "ions'_part_of_the_permittivity_33": {"linear": 37.5, "between fields of ±1 MV/cm": 42.7}}}, "monoclinic (P2₁/c)": {"orientation": "It has its long axis (when stress-free) at about 55° to the film's normal, its twofold axis at about 55° to the film's normal and the normal within its obtuse angle.", "mean_static_permittivity": {"r²SCAN+rVV10": 21.0, "r²SCAN": 21.4, "PBEsol": 21.9, "LDA": 20.6}, "static_permittivity_normal_to_the_film": {"r²SCAN+rVV10": 20.8, "r²SCAN": 21.1, "PBEsol": 21.6, "LDA": 20.4}, "static_permittivity's_principal_values": {"r²SCAN+rVV10": [17.6, 21.7, 23.6], "r²SCAN": [17.7, 22.1, 24.4], "PBEsol": [18.0, 22.8, 24.8], "LDA": [17.3, 21.5, 22.9]}, "mean_optical_permittivity": {"r²SCAN+rVV10": 4.92, "r²SCAN": 4.89, "PBEsol": 5.35, "LDA": 5.34}, "gap_eV": {"r²SCAN+rVV10": 4.07, "r²SCAN": 4.16, "PBEsol": 3.64, "LDA": 3.58, "HSE06": 5.2}, "lattice_constants_A": {"r²SCAN+rVV10": [5.164, 5.351, 5.002], "r²SCAN": [5.185, 5.359, 5.015], "PBEsol": [5.153, 5.343, 4.987], "LDA": [5.104, 5.31, 4.948]}, "what_explains_them_in_r²SCAN+rVV10": {"angles_deg": [91.1, 95.8, 91.3], "volume_per_cation_site_A3": 34.37, "density_g_per_cm3": 5.829, "by_element": {"Mg": {"coordination": 5.6, "bond_A": 2.115, "bader_charge_e": 1.77, "mean_born_charge_e": 2.3, "shift_against_O_pm_per_MV_per_cm": 0.5}, "Zr": {"coordination": 6.6, "bond_A": 2.141, "bader_charge_e": 2.68, "mean_born_charge_e": 5.28, "shift_against_O_pm_per_MV_per_cm": 0.64}, "O": {"coordination": 3.4, "bond_A": 2.138, "bader_charge_e": -1.34, "mean_born_charge_e": -2.63}}, "mean_stress_in_the_plane_GPa": 0.5, "vacancies'_and_guest_anions'_sites": [{"what": "anion vacancy", "bonded_sites": ["Mg", "Zr", "Zr"], "nearest_dopant_A": 2.0}], "effective_polar_frequency_per_cm": 335, "ions'_part_of_the_permittivity_33": {"linear": 17.2, "between fields of ±1 MV/cm": 17.2}}}}, "changes": {"from": "ZrO2 with Mg on 3.12% of the cation sites and compensating vacancies on 1.56% of the O sites, as a (111) film at 0% biaxial strain", "the polar phase's static permittivity normal to the film": {"r²SCAN+rVV10": 10.9, "r²SCAN": 6.9, "PBEsol": 10.2, "LDA": 11.1, "methods_agree_on_the_sign": "yes"}, "the polar phase's e33, in C/m²": {"r²SCAN+rVV10": 0.24, "r²SCAN": -0.18, "PBEsol": 0.28, "LDA": 0.67, "methods_agree_on_the_sign": "no"}, "the polar phase's d33 with its plane clamped, in pm/V": {"r²SCAN+rVV10": 20.26, "r²SCAN": 11.52, "PBEsol": 9.4, "LDA": 8.93, "methods_agree_on_the_sign": "yes"}, "the tetragonal phase's static permittivity normal to the film, with its fourfold axis at about 55° to the film's normal": {"r²SCAN+rVV10": -20.2, "PBEsol": -21.2, "LDA": -14.1, "methods_agree_on_the_sign": "yes"}}, "r²SCAN+rVV10_structure_of_the_polar_phase": {"cell_A": [[10.647, -0.174, -0.234], [-0.191, 10.246, -0.234], [-0.191, -0.174, 10.259]], "fractional_positions": {"Mg": "0.9760 0.9735 0.9882", "Zr": "0.9860 0.9875 0.5049; 0.0132 0.7597 0.7521; 0.0104 0.7577 0.2430; 0.9869 0.4896 0.9939; 0.9852 0.4935 0.5032; 0.0094 0.2503 0.7471; 0.9966 0.2610 0.2577; 0.7691 0.9969 0.7564; 0.7730 0.9985 0.2506; 0.7382 0.7623 0.0035; 0.7350 0.7595 0.5034; 0.7643 0.4976 0.7508; 0.7668 0.5024 0.2494; 0.7418 0.2579 0.0045; 0.7369 0.2553 0.5037; 0.4872 0.9883 0.0022; 0.4842 0.9890 0.5025; 0.5139 0.7558 0.7470; 0.5119 0.7563 0.2503; 0.4904 0.4939 0.9990; 0.4837 0.4890 0.4978; 0.5142 0.2563 0.7469; 0.5148 0.2546 0.2480; 0.2638 0.9930 0.7557; 0.2626 0.9947 0.2535; 0.2355 0.7602 0.0025; 0.2345 0.7566 0.5011; 0.2645 0.4994 0.7473; 0.2618 0.4935 0.2453; 0.2533 0.2609 0.9896; 0.2351 0.2555 0.4989", "O": "0.8567 0.8567 0.8719; 0.8885 0.8625 0.6268; 0.8556 0.8655 0.3773; 0.8860 0.8639 0.1276; 0.9320 0.5971 0.8316; 0.8205 0.5988 0.5802; 0.9307 0.6020 0.3348; 0.8232 0.6036 0.0814; 0.8564 0.3623 0.8749; 0.8895 0.3639 0.6252; 0.8565 0.3617 0.3725; 0.8931 0.3745 0.1269; 0.9307 0.1024 0.8409; 0.8255 0.1028 0.5920; 0.9272 0.1040 0.3498; 0.8524 0.1223 0.1041; 0.6088 0.8915 0.8776; 0.6386 0.8924 0.6272; 0.6063 0.8898 0.3787; 0.6395 0.8974 0.1256; 0.6790 0.6552 0.8274; 0.5714 0.6556 0.5761; 0.6781 0.6576 0.3269; 0.5726 0.6591 0.0793; 0.6106 0.3917 0.8740; 0.6385 0.3906 0.6235; 0.6075 0.3906 0.3750; 0.6434 0.3920 0.1229; 0.6786 0.1535 0.8342; 0.5747 0.1540 0.5805; 0.6787 0.1542 0.3297; 0.5782 0.1535 0.0806; 0.3597 0.8617 0.8763; 0.3877 0.8629 0.6276; 0.3565 0.8609 0.3760; 0.3897 0.8626 0.1265; 0.4323 0.5992 0.8304; 0.3224 0.5991 0.5800; 0.4285 0.5951 0.3276; 0.3192 0.5919 0.0763; 0.3624 0.3649 0.8683; 0.3895 0.3606 0.6213; 0.3527 0.3615 0.3701; 0.3965 0.3627 0.1210; 0.4274 0.1037 0.8385; 0.3209 0.0985 0.5815; 0.4285 0.1000 0.3338; 0.3125 0.0988 0.0814; 0.1131 0.8882 0.8778; 0.1373 0.8921 0.6259; 0.1068 0.8883 0.3774; 0.1402 0.8865 0.1288; 0.1793 0.6543 0.8284; 0.0736 0.6561 0.5813; 0.1808 0.6517 0.3280; 0.0777 0.6457 0.0837; 0.1118 0.3899 0.8735; 0.1401 0.3918 0.6201; 0.1039 0.3935 0.3729; 0.1374 0.3505 0.1220; 0.1765 0.1525 0.8316; 0.0749 0.1547 0.5803; 0.1685 0.1529 0.3193"}}, "notes_on_the_results": {"doubts": ["In every method the polar cell lies 25 to 36% of the way from the pure phase to the tetragonal phase, so its piezoelectric constants can be far from an undistorted one's.", "In every method the tetragonal cell has distorted with the cell's own period, and only 22% of the Hf and Zr that could have eight bonds keep them. That can halve its permittivity."]}, "run_times": ["one phase's search with PET-MAD, and its r²SCAN+rVV10 relaxations in our DFT code, 3 runs (95 atoms): 528 to 604 s each on 4 vCPUs (AMD EPYC).", "one phase's search with PET-MAD, and its r²SCAN+rVV10 relaxations in our DFT code, 3 runs (95 atoms): 597 to 859 s each on 8 vCPUs (AMD EPYC).", "one phase's r²SCAN+rVV10 relaxations in our DFT code as a clamped film, with starts and steps from PET-MAD, 3 runs (95 atoms): 209 to 1,001 s each on 8 vCPUs (AMD EPYC, Intel Xeon).", "r²SCAN+rVV10 relaxations and responses to fields and strains, for 3 phases, in our DFT code (95 atoms): 4,714 s on 16 vCPUs (Intel Xeon).", "the phases relaxed again in r²SCAN, in our DFT code, with steps from PET-MAD (95 atoms): 602 s on 8 vCPUs (Intel Xeon).", "r²SCAN relaxations and responses to fields and strains, for 2 phases, in our DFT code (95 atoms): 1,127 s on 16 vCPUs (AMD EPYC).", "the phases relaxed again in PBEsol, in our DFT code, with steps from PET-MAD (95 atoms): 138 s on 8 vCPUs (AMD EPYC).", "PBEsol relaxations and responses to fields and strains, for 3 phases, in our DFT code (95 atoms): 2,619 s on 16 vCPUs (Intel Xeon).", "the phases relaxed again in LDA, in our DFT code, with steps from PET-MAD (95 atoms): 172 s on 8 vCPUs (AMD EPYC).", "LDA relaxations and responses to fields and strains, for 3 phases, in our DFT code (95 atoms): 1,113 s on 16 vCPUs (Intel Xeon).", "HSE06 single points in our DFT code, with a search for lower electronic states (95 atoms): 1,631 s on 16 vCPUs (Intel Xeon)."]}